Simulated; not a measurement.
{"formula": "Mg7Sn", "space_group": "I4/mmm", "property": "optical response and colour of a metal", "method": {"name": "r²SCAN", "program": "dft", "known_error": "In our tests on 21 metals, its reflectance near 633 nm missed the measured one by 4 percentage points in the median, but by 19 to 28 in copper, TiN and AuAl₂, and in an earlier test by 38 in VN."}, "notes": ["The spectrum is that of independent particles, without local fields or spin–orbit coupling. The free electrons' damping isn't calculated, but taken as 0.1 eV. The transitions between bands are smeared by 0.1 eV, and their lifetimes, which would smooth peaks and dips, are left out.", "A reflectance is a flat surface's at normal incidence, and the colour is that of its mirror reflection in daylight. They and ε are means over polarisations. The film is free-standing and has that mean ε, and the sunlight is AM1.5G. The sphere is far smaller than the wavelength, and a value for a range is a mean over photon energy.", "The lowest plasmon is taken as the first energy at which ε₁ rises through zero with an ε₂ under 2, or under 5 if that zero is sharp. The strongest peak of energy loss can lie far higher. Over 8 eV ε₁ often grazes zero, so the plasmon can be many eV wide, and another zero could have counted. Its energy hasn't been tested against measurement."], "structure": {"cell": {"a": 4.476, "c": 17.97}, "sites": [["Mg", "2a", 0, 0, 0], ["Mg", "4e", 0, 0, 0.2479], ["Mg", "8g", 0, 0.5, 0.1243], ["Sn", "2b", 0, 0, 0.5]], "relaxed_in": "r²SCAN", "starting_structure": "a calculated one from the Alexandria database"}, "values": {"unscreened_plasma_energy_of_free_electrons_eV": 6.89, "least_unscreened_plasma_energy_over_polarisations_eV": 6.51, "polarisation_of_plasmon_and_onset": "none, as they are those of the mean ε", "lowest_plasmon_eV": 11.66, "interband_onset_eV": null, "reflectance_percent": {"450 nm": 82, "550 nm": 82, "633 nm": 83, "650 nm": 83}, "permittivity_at_633_nm": {"ε1": -29, "ε2": 18}, "interband_ε2": {"0.5 eV": 120, "0.75 eV": 79, "1 eV": 52, "1.25 eV": 34, "1.5 eV": 27, "2 eV": 17, "3 eV": 5.9, "5 eV": 1.1}, "plasmonic_quality_−ε1/ε2_at_633_nm": 1.6, "colour_CIELAB": {"L*": 93, "a*": 0, "b*": 0, "C*": 0}, "sunlight_absorbed_by_an_opaque_piece_percent": 17, "daylight_through_a_10_nm_film_percent": 19, "width_of_hyperbolic_range_eV": 0.0, "absorption_of_a_small_sphere_in_water_um2_per_um3": {"400 to 700 nm": 7.5, "700 to 1350 nm": 2.1}, "mean_interband_ε2_from_800_to_2500_nm": 58}, "ground_state": {"method": "r²SCAN", "program": "dft", "energy_above_hull_meV_per_atom": 42, "magnetic_order": "none"}, "notes_on_the_results": {"notes": ["The free electrons' plasma energy is 6.89 eV (7.1 across c and 6.5 along c). With the transitions between bands, the lowest plasmon lies at 11.66 eV, where the mean ε₁ rises through zero and ε₂, with the free electrons' part, is 0.08.", "The mean ε₂ of the transitions between bands is already over 1 at 0.3 eV, the lowest energy that is looked at, so no onset is given. A clear window, in which it stays under 1 just above the plasmon, is looked for only where the plasmon lies under 5 eV.", "At 633 nm, depending on the polarisation, it reflects 82% across c and 86% along c, a contrast of 4 points.", "The absorption of a small sphere of it in water has no strong, clear peak between 0.5 and 5 eV, but rises to 204 μm² per μm³ by 5 eV. The sphere's plasmon needs ε₁ near −3.5 and a small ε₂."]}, "run_times": {"this_property": ["r²SCAN single point with independent-particle optics (8 atoms, 400 k-points, 200-point k-mesh for the optics, 96 bands, k·p interpolation between the k-points): 49 s on 4 vCPUs (AMD EPYC)."]}}